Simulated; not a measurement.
{"formula": "Mg2Ti4O9", "space_group": "P-3c1", "property": "relaxed structure and formation energy", "method": {"name": "r²SCAN+U (U = 1.4 eV on Ti)", "program": "dft", "known_error": "On oxides and halides with a U in our tests, it missed measured formation enthalpies by 0.03 eV per atom and volumes by 1% on average. Its competing phases and elements may have used any of our builds. Put on one zero, their energies agreed within 0.13 meV per atom in nine of ten, but about one magnetic run in fifty ended in another state."}, "notes": ["A learned potential took the relaxation's first steps, and DFT finished it. No distortion of lower symmetry was looked for, except any that an order of spins or orbitals brings, so the crystal may be unstable against one.", "The hull is built from a list of measured and predicted phases of these elements, in the same method. Most of those were relaxed by a learned potential and then loosely by DFT, which in a few left the potential's cell as it was.", "The energies of the metals with a U, and of O₂, F₂ and Cl₂, each have a shift that is fitted to measured formation enthalpies.", "A label such as Ti1 counts that element's sites, in the structure's order.", "The formation energy is relative to hcp Mg, Ti's fitted energy and O₂'s fitted energy.", "Our list of phases has no other structure of this formula, so none was compared.", "In our tests on six oxides and oxyhalides of Ti or V with one d electron, the gap in r²SCAN with a U was 0.1 to 0.7 eV too narrow in three, but about 0.8 too wide in the three whose measured gaps are only 0.1 to 0.2 eV.", "r²SCAN+U can choose the wrong magnetic order, or give one to a crystal that really has none.", "A U can give moments to a compound with one d electron that really has none, as it does the metal SrVO₃, and VO₂, whose ions really pair."], "caution": "Some of these results are doubtful; see the notes after them.", "structure": {"cell": {"a": 5.116, "c": 13.633}, "sites": [["Mg", "4c", 0, 0, 0.1476], ["Ti", "4d", "1/3", "2/3", 0.016], ["Ti", "4d", "1/3", "2/3", 0.3143], ["O", "6f", 0.3173, 0, 0.25], ["O", "12g", 0.0198, 0.3667, 0.9184]], "relaxed_in": "r²SCAN+U (U = 1.4 eV on Ti)", "before_relaxation": {"source": "a calculated one from the Alexandria database", "space_group": "P-3c1", "cell": {"a": 5.122, "c": 13.905}, "sites": [["Mg", "4c", 0, 0, 0.147], ["Ti", "4d", "1/3", "2/3", 0.0184], ["Ti", "4d", "1/3", "2/3", 0.3134], ["O", "6f", 0.3189, 0, 0.25], ["O", "12g", 0.0232, 0.3707, 0.9174]]}}, "values": {"formation_energy_eV_per_atom": -3.19, "energy_above_hull_meV_per_atom": 25, "band_gap_eV": 0.4, "gap_is_direct": false, "least_direct_gap_eV": 0.46, "density_g_per_cm3": 4.13, "volume_Å3_per_atom": 10.3, "magnetic_order": "ferromagnetic", "kind_of_order_is_decided_in_this_method": true, "net_moment_μB_per_formula_unit": 2.0, "dimensions_of_bonding": 3, "is_polar": false, "nearest_neighbours_Å": {"Ti–O": 1.95, "Mg–O": 2.04}, "neighbours": {"Mg": "6 O (3 at 2.04 and 3 at 2.14 Å) [MgO₆ octahedron, angles 82 to 102°]", "Ti1": "6 O (3 at 1.95 and 3 at 2.06 Å) [TiO₆ octahedron, angles 83 to 101°]", "Ti2": "6 O (3 at 1.96 and 3 at 2.12 Å) [TiO₆ octahedron, angles 80 to 101°]", "O1": "2 Ti at 1.96 Å and 2 Mg at 2.14 Å", "O2": "3 Ti (1 at 1.95, 1 at 2.06 and 1 at 2.12 Å) and 1 Mg at 2.04 Å"}, "shortest_distances_of_other_pairs_Å": {"Ti–Ti": 2.75, "Mg–Mg": 2.79, "Mg–Ti": 3.0}, "lowest_mixture_of_other_formulas": [{"formula": "MgTiO3", "space_group": "R-3", "share_of_atoms": 0.667, "formation_energy_eV_per_atom": -3.251, "structure_is_from": "the Materials Project"}, {"formula": "Ti2O3", "space_group": "Immm", "share_of_atoms": 0.333, "formation_energy_eV_per_atom": -3.146, "structure_is_from": "OQMD"}], "energy_above_that_mixture_meV_per_atom": 25}, "notes_on_the_results": {"notes": ["Through its 6 O, Mg shares a face with 1 Mg, edges with 3 Ti, and corners with 9 Ti. Through its 6 O, Ti1 shares a face with 1 Ti, edges with 3 Ti, and corners with 6 Mg and 3 Ti (Ti–O–Ti 135°). Through its 6 O, Ti2 shares a face with 1 Ti, edges with 3 Mg, and corners with 3 Mg and 6 Ti (Ti–O–Ti 123 to 135°).", "Occupations of the d shells' natural orbitals, out of 1 for each spin, with U = 1.4 eV on Ti: Ti1, majority 0.42, 0.27 × 2, 0.18 × 2 and minority 0.26 × 2, 0.13 × 3; Ti2, majority 0.62, 0.26 × 2, 0.14 × 2 and minority 0.24 × 2, 0.12 × 2, 0.11.", "The electrons with a U may settle in several states, and this is the lowest that a search found in this cell.", "The band gap is indirect, from A to a point near k = (0.35, 0.02, 0). Both edges of the gap belong to the majority spin. The least direct gap within one spin lies at Γ. Here k is in the reciprocal axes of the conventional cell."]}, "run_times": {"relaxation_and_ground_state": ["The learned potential PET-MAD, first guess at the structure, which DFT may not use (30 atoms): 19 s on 4 vCPUs (AMD EPYC).", "r²SCAN+U single point, 5 runs (30 atoms): from 11 s (72 k-points, light settings) to 19 s (36 k-points, spin-polarised) on 4 vCPUs (AMD EPYC), summing to 74 s.", "r²SCAN+U single point, 26 runs (spin-polarised): from 12 s (30 atoms, 72 k-points, light settings) to 1.9 min (120 atoms, 36 k-points) on 16 vCPUs, summing to 15 min.", "r²SCAN+U search for the lowest filling of the orbitals, 2 runs (30 atoms, 9 k-points, spin-polarised, light settings): 11 to 73 s each on 4 vCPUs (AMD EPYC).", "r²SCAN+U relaxation (30 atoms, 72 k-points, spin-polarised, 7 steps): 21 s on 16 vCPUs (AMD EPYC).", "r²SCAN+U single point, 34 runs (spin-polarised, light settings): from 21 s (30 atoms, 72 k-points) to 73 s (60 atoms, 36 k-points) on 16 vCPUs, summing to 23 min.", "r²SCAN+U single point with band energies, 2 runs (30 atoms, 144 k-points, spin-polarised): 19 s (bands at 18 k-points) and 23 s (bands at 56 k-points) on 16 vCPUs (AMD EPYC).", "Together these used 11 vCPU-hours."]}}